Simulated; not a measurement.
{"material": "amorphous SiO₂/largely crystalline HfO₂ with an oxide layer of 50% C and 50% Ta", "family": "dipole layers between amorphous silica and largely crystalline hafnia", "design": {"dopant": "Ta", "codopant": "C", "share": 50}, "added_cations_1e14_per_cm2": {"C": 3.63, "Ta": 3.63}, "method": "Learned potentials made this structure. NEP89 quenched the two films, and PET-MAD relaxed them, and then, with every mass set to 25 u, melted the middle of the stack at 5000 K, held it at 3200 K for 4.5 ps, cooled it to 1400 K in 9 ps and then to 100 K, and relaxed it. r²SCAN at 500 eV (PAW, Γ point, dipole correction) then relaxed it for up to 12 steps, towards 0.12 eV/Å. Atoms tagged 0 stayed where the potentials put them, and those tagged 2 moved as one body. The undoped stacks' and crystalline oxides' values were calculated beforehand in the DFT code, with the same PAW files. A threshold shift is the vacuum step of a blank, which is the same stack with a layer of HfO₂, less this stack's. In trials with C alone, no chain of bonds joined the silica to the hafnia in 12 of 16 cells. The shift of such a cell is that of two separate faces with the oxide between them, and not of a bonded gate stack. About half of the carbon was free CO₂.", "check_against_measurements": "This method missed its check: for six elements, differences between mean shifts were 0.32 V off, where 0.25 was allowed and predicting no change gives 0.44. That supports a large change's direction, and not its size. The other quantities are unchecked.", "limits": "There is no silicon channel, gate metal or fixed charge, and the layer was put at the interface by hand. The potentials have no explicit long-range electrostatics. PET-MAD's energies favour large dipoles more than r²SCAN's do, so it probably exaggerates differences between layers. The slab's free faces can set its gap. The melt's height is fixed by an assumed volume for each oxide, which the added thickness mostly repeats.", "note": "This is one small glass. Its step scatters from glass to glass by 0.6 to 1.2 V, depending on the layer, so only the mean of many is a prediction. A state's shares are as the DFT code divides it among the atoms, and another division would give other shares.", "zero_of_the_shifts": "The blank only adds HfO₂ to HfO₂, which should shift nothing, yet its vacuum step lies 0.26 ± 0.05 V from that of the stack with no layer, for an unknown cause. So the zero of these shifts is unsure by about that much, and those from the blank were mostly more negative than the measured ones.", "threshold_shift_of_all_cells_V": {"mean": -0.28, "standard_error": 0.088, "cells": 122, "mean_from_the_stack_with_no_layer": -0.017}, "r2SCAN": {"vacuum_step_hafnia_less_silica_eV": 0.068, "slab_gap_eV": 3.979, "highest_filled_state_shares": {"Si": 0.0, "O": 0.95, "Hf": 0.05, "C": 0.0, "Ta": 0.0}, "lowest_empty_state_shares": {"Si": 0.04, "O": 0.43, "Hf": 0.07, "C": 0.01, "Ta": 0.45}, "threshold_shift_V": -1.316, "largest_force_left_eV_per_angstrom": 0.276, "dopants": {"C": {"effective_coordination_number": 2.0, "oxygen_bond_angstrom": 1.161, "share_of_its_oxygens_on_Si": 0.0, "share_of_its_oxygens_on_Hf": 0.12}, "Ta": {"effective_coordination_number": 4.93, "oxygen_bond_angstrom": 1.936, "share_of_its_oxygens_on_Si": 0.11, "share_of_its_oxygens_on_Hf": 0.79}}, "Si_O_Si_bridges": 47, "oxygens_on_one_Si": 2, "O_O_bonds": 0}, "structure_from_the_learned_potentials": {"cell_angstrom": [10.5, 10.5, 30.0], "elements": "Si O O O O O O Si O Si O O Si O Si Si O O O O O O O Si O Si Si Si O Si O O Si O Si O O O Si Si O O O O O O Si Si O O O O O O Si Si O O O O O Si Si O O O O Si O Si O Si Hf O O Hf O O Hf Hf Hf O O Hf O O Hf O O O O O O Hf Hf O O Hf O O O O O O O O Hf O O Hf O O Hf Hf O O Hf O O O O O O Hf O Hf O O O Hf O O O Hf Hf Hf Hf O O O O O Hf Hf O O C O O O O O Ta C C Ta O O Ta O O O O O O C O O O Ta", "tags": "11101010101011101001100101010110001111101001011000011100110100110100000121111222111222112121221211121112111222122122121122212111121221212121222211111111111111111111111111", "positions_angstrom": [[6.518, 3.73, 13.045], [1.876, 0.037, 10.867], [2.411, 4.628, 11.688], [4.388, 4.452, 6.097], [3.08, 8.584, 11.77], [7.135, 4.186, 6.03], [0.422, 8.407, 11.704], [8.097, 5.47, 6.405], [6.587, 2.508, 12.032], [2.338, 1.19, 5.841], [6.321, 1.307, 9.828], [5.652, 2.505, 7.474], [5.782, 7.47, 9.615], [7.074, 6.523, 9.869], [8.965, 4.683, 11.494], [0.326, 8.301, 8.466], [8.277, 8.353, 11.887], [5.387, 7.601, 8.074], [7.51, 8.94, 7.008], [6.847, 0.011, 12.136], [7.863, 4.671, 12.721], [2.685, 3.723, 7.809], [7.8, 0.941, 7.598], [1.334, 3.45, 11.233], [9.202, 10.196, 5.452], [5.999, 1.174, 11.402], [0.176, 9.542, 5.784], [3.465, 4.877, 12.936], [9.549, 5.746, 5.704], [2.975, 1.191, 11.071], [9.559, 6.166, 11.265], [5.148, 8.707, 5.813], [6.307, 1.23, 8.246], [0.181, 9.492, 7.398], [1.754, 8.939, 10.94], [4.998, 4.293, 12.847], [9.565, 8.199, 9.5], [4.582, 6.896, 10.539], [7.381, 5.132, 9.118], [5.132, 10.328, 6.069], [4.158, 4.116, 17.116], [1.743, 5.409, 5.869], [5.978, 4.854, 8.311], [2.101, 2.217, 11.988], [0.517, 6.892, 7.676], [3.377, 1.755, 9.586], [4.266, 7.538, 12.009], [0.481, 6.482, 6.102], [0.49, 7.967, 5.316], [2.345, 2.781, 5.384], [3.814, 0.568, 5.524], [6.263, 8.905, 10.2], [1.661, 8.44, 9.397], [10.308, 3.768, 11.748], [2.765, 4.144, 6.239], [6.256, 7.944, 6.744], [8.078, 4.164, 10.216], [5.65, 8.175, 12.6], [8.501, 5.274, 7.981], [4.423, 0.895, 11.725], [6.557, 0.323, 5.406], [7.849, 10.387, 6.337], [6.798, 8.958, 11.743], [3.688, 6.466, 13.039], [1.267, 0.123, 5.212], [1.178, 2.972, 9.662], [5.297, 0.058, 7.695], [2.272, 2.344, 8.554], [1.971, 1.234, 7.425], [5.749, 4.013, 6.92], [7.004, 6.656, 6.125], [9.552, 7.773, 11.084], [9.973, 2.168, 24.353], [1.901, 0.36, 21.131], [7.137, 0.334, 21.226], [8.35, 7.641, 19.224], [7.158, 9.361, 19.131], [3.575, 3.916, 24.78], [2.132, 7.415, 23.258], [4.723, 5.665, 24.346], [8.262, 3.659, 19.39], [6.421, 6.964, 18.751], [1.254, 6.394, 18.997], [9.971, 5.667, 24.362], [5.973, 5.666, 22.761], [6.015, 0.414, 24.727], [0.512, 2.205, 20.63], [6.415, 4.51, 18.89], [8.823, 7.418, 24.788], [1.869, 2.049, 19.156], [8.826, 0.424, 24.788], [9.939, 0.363, 21.086], [8.824, 3.916, 24.783], [4.721, 9.162, 24.352], [8.396, 0.424, 19.682], [0.722, 9.16, 22.776], [9.639, 9.328, 19.212], [5.714, 5.64, 20.567], [1.82, 7.516, 21.19], [0.766, 3.918, 24.726], [9.841, 7.502, 20.791], [4.629, 0.368, 20.896], [7.11, 3.926, 21.146], [3.25, 9.164, 22.964], [4.561, 7.377, 20.972], [7.053, 5.6, 16.087], [0.3, 5.629, 20.677], [8.502, 2.168, 22.964], [0.766, 0.417, 24.726], [7.388, 7.417, 23.255], [3.087, 9.454, 15.188], [3.574, 7.415, 24.779], [9.973, 9.166, 24.363], [3.173, 3.707, 19.077], [8.501, 9.169, 22.977], [3.247, 5.665, 22.963], [5.595, 5.695, 17.457], [0.729, 2.166, 22.771], [9.784, 3.873, 20.894], [4.327, 2.038, 19.039], [0.721, 5.67, 22.774], [3.253, 2.164, 22.97], [6.015, 3.922, 24.727], [5.65, 2.189, 20.654], [3.575, 0.413, 24.783], [5.75, 9.078, 20.612], [3.996, 5.773, 19.066], [4.246, 9.103, 19.115], [4.508, 3.915, 20.745], [7.389, 0.418, 23.26], [7.175, 7.372, 21.083], [8.5, 5.668, 22.973], [6.014, 7.412, 24.722], [3.053, 7.508, 19.596], [7.386, 3.918, 23.254], [3.161, 0.376, 19.484], [4.721, 2.165, 24.359], [1.739, 9.209, 19.253], [5.975, 2.172, 22.776], [1.809, 4.083, 20.805], [0.765, 7.417, 24.736], [5.976, 9.161, 22.769], [2.137, 3.915, 23.254], [2.138, 0.414, 23.256], [9.587, 2.042, 19.182], [9.295, 5.5, 19.037], [0.204, 2.174, 14.8], [7.069, 1.934, 19.28], [5.759, 0.312, 15.266], [2.797, 4.454, 14.369], [1.689, 4.425, 17.475], [8.008, 0.461, 15.803], [8.15, 4.178, 15.726], [6.883, 0.39, 15.528], [10.392, 9.284, 15.606], [2.862, 5.202, 16.132], [1.508, 6.667, 16.206], [1.258, 1.766, 14.99], [0.442, 9.184, 20.667], [6.863, 3.283, 14.556], [9.404, 7.435, 17.418], [3.156, 0.276, 17.088], [9.92, 8.739, 14.702], [0.379, 9.867, 16.485], [9.849, 5.006, 15.914], [3.123, 10.106, 16.133], [4.146, 6.544, 16.288], [9.629, 2.576, 14.589], [8.161, 3.304, 17.262], [0.145, 6.075, 17.345]]}, "structure_after_r2SCAN": {"cell_angstrom": [10.5, 10.5, 30.0], "elements": "Si O O O O O O Si O Si O O Si O Si Si O O O O O O O Si O Si Si Si O Si O O Si O Si O O O Si Si O O O O O O Si Si O O O O O O Si Si O O O O O Si Si O O O O Si O Si O Si Hf O O Hf O O Hf Hf Hf O O Hf O O Hf O O O O O O Hf Hf O O Hf O O O O O O O O Hf O O Hf O O Hf Hf O O Hf O O O O O O Hf O Hf O O O Hf O O O Hf Hf Hf Hf O O O O O Hf Hf O O C O O O O O Ta C C Ta O O Ta O O O O O O C O O O Ta", "tags": "11101010101011101001100101010110001111101001011000011100110100110100000121111222111222112121221211121112111222122122121122212111121221212121222211111111111111111111111111", "positions_angstrom": [[6.404, 3.755, 12.999], [1.832, 0.061, 10.89], [2.321, 4.68, 11.639], [4.388, 4.452, 6.097], [3.096, 8.614, 11.717], [7.135, 4.186, 6.03], [0.421, 8.391, 11.694], [8.097, 5.47, 6.405], [6.519, 2.534, 11.991], [2.338, 1.19, 5.841], [6.311, 1.294, 9.824], [5.652, 2.505, 7.474], [5.774, 7.472, 9.616], [7.076, 6.534, 9.855], [8.918, 4.676, 11.509], [0.326, 8.301, 8.466], [8.265, 8.374, 11.843], [5.387, 7.601, 8.074], [7.51, 8.94, 7.008], [6.823, 0.021, 12.128], [7.782, 4.671, 12.702], [2.685, 3.723, 7.809], [7.8, 0.941, 7.598], [1.287, 3.461, 11.218], [9.202, 10.196, 5.452], [5.967, 1.175, 11.396], [0.176, 9.542, 5.784], [3.368, 4.91, 12.902], [9.549, 5.746, 5.704], [2.949, 1.205, 11.077], [9.526, 6.158, 11.288], [5.148, 8.707, 5.813], [6.307, 1.23, 8.246], [0.181, 9.492, 7.398], [1.743, 8.96, 10.937], [4.894, 4.322, 12.739], [9.567, 8.176, 9.493], [4.582, 6.883, 10.534], [7.378, 5.138, 9.118], [5.132, 10.328, 6.069], [3.852, 4.184, 17.115], [1.743, 5.409, 5.869], [5.978, 4.854, 8.311], [2.096, 2.258, 11.976], [0.517, 6.892, 7.676], [3.366, 1.752, 9.587], [4.252, 7.542, 11.995], [0.481, 6.482, 6.102], [0.49, 7.967, 5.316], [2.345, 2.781, 5.384], [3.814, 0.568, 5.524], [6.239, 8.911, 10.196], [1.656, 8.474, 9.388], [10.255, 3.746, 11.741], [2.765, 4.144, 6.239], [6.256, 7.944, 6.744], [8.06, 4.164, 10.21], [5.64, 8.168, 12.586], [8.501, 5.274, 7.981], [4.396, 0.884, 11.72], [6.557, 0.323, 5.406], [7.849, 10.387, 6.337], [6.781, 8.969, 11.738], [3.624, 6.496, 13.016], [1.267, 0.123, 5.212], [1.158, 2.962, 9.646], [5.297, 0.058, 7.695], [2.272, 2.344, 8.554], [1.971, 1.234, 7.425], [5.749, 4.013, 6.92], [7.004, 6.656, 6.125], [9.543, 7.762, 11.08], [9.624, 2.239, 24.345], [1.548, 0.434, 21.122], [6.799, 0.421, 21.202], [8.028, 7.717, 19.204], [6.82, 9.426, 19.164], [3.226, 3.988, 24.771], [1.784, 7.486, 23.25], [4.374, 5.736, 24.338], [7.929, 3.759, 19.413], [6.124, 7.095, 18.641], [0.944, 6.481, 18.967], [9.622, 5.738, 24.353], [5.624, 5.737, 22.753], [5.666, 0.486, 24.719], [0.171, 2.294, 20.628], [6.1, 4.638, 18.899], [8.474, 7.489, 24.78], [1.539, 2.127, 19.159], [8.478, 0.495, 24.78], [9.593, 0.44, 21.057], [8.475, 3.987, 24.775], [4.373, 9.234, 24.343], [8.071, 0.51, 19.641], [0.374, 9.232, 22.768], [9.31, 9.398, 19.186], [5.364, 5.714, 20.577], [1.484, 7.581, 21.17], [0.417, 3.99, 24.718], [9.505, 7.575, 20.776], [4.279, 0.448, 20.908], [6.759, 4.001, 21.142], [2.902, 9.235, 22.956], [4.228, 7.459, 20.96], [6.728, 5.665, 16.046], [-0.022, 5.707, 20.67], [8.153, 2.24, 22.956], [0.418, 0.488, 24.718], [7.039, 7.488, 23.246], [2.907, 9.735, 15.059], [3.226, 7.486, 24.77], [9.625, 9.238, 24.355], [2.848, 3.775, 19.058], [8.152, 9.24, 22.969], [2.898, 5.737, 22.954], [5.285, 5.798, 17.446], [0.38, 2.237, 22.762], [9.441, 3.967, 20.921], [4.0, 2.104, 19.027], [0.372, 5.741, 22.766], [2.904, 2.235, 22.961], [5.667, 3.993, 24.718], [5.312, 2.262, 20.656], [3.226, 0.484, 24.774], [5.415, 9.169, 20.618], [3.689, 5.865, 19.041], [3.919, 9.196, 19.111], [4.163, 3.99, 20.728], [7.04, 0.49, 23.252], [6.832, 7.415, 21.043], [8.151, 5.74, 22.965], [5.666, 7.483, 24.714], [2.736, 7.593, 19.588], [7.037, 3.99, 23.246], [2.823, 0.457, 19.501], [4.373, 2.237, 24.35], [1.407, 9.286, 19.25], [5.627, 2.243, 22.768], [1.47, 4.169, 20.778], [0.416, 7.489, 24.728], [5.627, 9.233, 22.761], [1.788, 3.986, 23.245], [1.789, 0.486, 23.247], [9.258, 2.152, 19.182], [9.003, 5.563, 19.007], [-0.021, 2.251, 15.035], [6.732, 2.038, 19.286], [5.618, 0.605, 16.354], [2.674, 4.482, 14.307], [1.384, 4.484, 17.447], [7.822, 0.457, 17.081], [7.848, 4.252, 15.743], [6.707, 0.536, 16.734], [9.818, 9.201, 15.319], [2.576, 5.237, 16.088], [1.198, 6.682, 16.132], [1.105, 2.069, 15.18], [0.104, 9.26, 20.655], [6.655, 3.306, 14.516], [9.119, 7.5, 17.387], [2.68, 0.346, 17.082], [9.166, 8.548, 14.617], [-0.032, 9.897, 15.987], [9.553, 5.034, 15.906], [2.797, 10.273, 16.073], [3.825, 6.597, 16.252], [9.333, 2.415, 14.854], [7.789, 3.387, 17.279], [-0.141, 6.14, 17.333]]}, "run_times": ["melt and quench of 2 cells with the learned potential PET-MAD, 64 runs (170 atoms): 2,721 to 7,234 s each on 4 vCPUs (AMD EPYC, Intel Xeon).", "r²SCAN relaxation, 125 runs (170 atoms): 143 to 1,451 s each on 16 vCPUs (AMD EPYC, Intel Xeon).", "HSE06 single point, 4 runs (170 atoms): 526 to 774 s each on 16 vCPUs (AMD EPYC, Intel Xeon)."]}